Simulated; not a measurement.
{"formula": "SrAl4O7", "space_group": "Pmn2_1", "property": "band gap under pressure", "method": {"name": "r²SCAN, from cells of slightly less and more volume with the shape and atoms relaxed, at 0 K", "program": "dft", "known_error": "In our tests of r²SCAN on nine mostly stiff crystals without moments, the gap's dE/d ln V was on average 1.0 eV from the measured one and its dE/dP 7 meV per GPa, though a soft crystal's error per GPa can be many times that."}, "notes": ["The remaining notes are on the crystal's structure and ground state.", "The gap in r²SCAN is typically 20 to 30% too narrow, by our tests."], "structure": {"cell": {"a": 12.759, "b": 5.13, "c": 4.879}, "sites": [["Sr", "2a", 0, 0.1382, 0], ["Al", "4b", 0.1186, 0.6739, 0.4429], ["Al", "4b", 0.249, 0.1751, 0.4315], ["O", "2a", 0, 0.794, 0.327], ["O", "4b", 0.1312, 0.7431, 0.7907], ["O", "4b", 0.1349, 0.3459, 0.3608], ["O", "4b", 0.2235, 0.8589, 0.2882]], "relaxed_in": "r²SCAN", "starting_structure": "a calculated one from the Alexandria database"}, "values": {"gap_slope_with_pressure_meV_per_GPa": 73.9, "gap_slope_with_log_volume_eV": -3.21, "least_direct_gap_slope_with_log_volume_eV": -3.99, "hydrostatic_bulk_modulus_GPa": 43.5}, "ground_state": {"method": "r²SCAN", "program": "dft", "energy_above_hull_meV_per_atom": 81, "band_gap_eV": 4.79, "magnetic_order": "none"}, "notes_on_the_results": {"notes": ["With 2% less and more volume (steps of 0.02 in ln V), and the shape and atoms relaxed, the pressure changes by +0.89 and −0.85 GPa, which is a bulk modulus of 43.5 GPa. Each 1% of volume changes a by 0.29%, b by 0.37% and c by 0.35%.", "The r²SCAN gap changes by +65 meV when squeezed and by −63 meV when stretched, so dE/d ln V is −3.21 eV and dE/dP is 73.9 meV per GPa.", "The least direct gap changes by +83 meV when squeezed and by −77 meV when stretched, so its dE/d ln V is −3.99 eV and its dE/dP is 91.7 meV per GPa.", "The remaining notes are on the crystal's structure and ground state.", "Another structure of this formula, a measured one (COD 9007445) in space group C2/c, lies 68 meV per atom below the crystal."]}, "run_times": {"this_property": ["r²SCAN relaxation in a fixed cell, 6 runs (24 atoms, 120 k-points): from 14 s (1 step) to 31 s (5 steps) on 16 vCPUs (AMD EPYC), summing to 2.5 min.", "r²SCAN single point with band energies, 3 runs (24 atoms, 32 k-points, bands at 34 k-points): 9 to 11 s each on 16 vCPUs (AMD EPYC), summing to 31 s.", "Together these used 49 vCPU-minutes."]}}